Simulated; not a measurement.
{"material": "ZrBi on GaN(000-1)", "family": "contacts to nitride semiconductors", "design": {"semiconductor": "GaN", "face": "(000-1)", "contact": "ZrBi"}, "name": "ZrBi on GaN(000-1)", "semiconductor": "GaN", "semiconductor_face": "(000-1)", "contact": "ZrBi", "contact_structure": "relaxed from COD 8100032", "contact_space_group": "Cmcm", "spin": "none, so any magnetic order is left out", "terminating_element": null, "segregated_element": null, "method": "Periodic cells of alternating semiconductor and contact, each with two interfaces and its own orientation of the contact, which takes the strain. The learned potential PET-MAD chose each cell's endings and arrangement. Our DFT code then relaxed all but the semiconductor's middle in r²SCAN (PAW, 480 eV). A barrier joins r²SCAN's Fermi level to the bulk's HSE06 band edges through the electrostatic potential in that middle, with spin–orbit coupling in the valence edge. It is the named face's, and the interface energy is the mean of that face's and the opposite one's. The interface energy is against the bulk semiconductor and the strained contact, whose strain energy is the learned potential's, at the chemical potentials given, which are in the middle of any range that is left free, and against the pure element for any added atoms. That with no reservoir has each cell at the potentials that favour it least, of those that the two crystals allow. A relaxation has settled once its forces are under 0.12 eV/Å and the next step promises under 0.03 eV, or once they are under 0.35 eV/Å and two steps have gained under 0.03 eV.", "check_against_measurements": {"summary": "This method failed its comparison with measurements on such contacts. Against published electron barriers of 13 contacts on GaN and AlN, it was 1.16 eV off (root mean square), though studies of n-type and p-type layers differ by more than that among themselves. Within one study, the difference between two contacts was 1.00 eV off, which is worse than the 0.42 eV of predicting none. AlGaN₂, BN, most compounds and interface energies are unchecked. That comparison came before the search was made to favour stoichiometric faces, and a rerun of most of its cases was still worse than predicting none. The calculated gaps of GaN and AlN are 3.15 and 5.61 eV, against a measured 3.43 (Liu et al., MRS Proceedings) and 6.02 (Physical Review B 82, 075208, 2010). So these values are this method's, and aren't known to be a real contact's.", "properties": {}}, "notes": ["with one cell, the barrier is that of the arrangement found, and another search could give a different one", "on this polar face the barrier is rough, as the potential's slope in the semiconductor's middle is followed in a straight line to the face", "every interface is clean and at 0 K; the search lets the outer 3 to 4 Å of each crystal mix, which for a reactive metal can take up most or all of the contact, as that may be only 11 Å thick", "the search is short and can miss the lowest arrangement, and the barriers have no image lowering or band bending", "the k-mesh is shifted to leave out the zone's centre, so states at a band's very edge aren't sampled; a negative barrier means that the Fermi level lies in the band, and its size is rough", "VASP supplied the band edges' small steps from the k-mesh to the true extrema, and the spin–orbit shift", "in choosing the cells, any more or less N than a stoichiometric face has was priced at whichever end of the semiconductor's range of chemical potentials favours it least", "the search could add or remove outer atoms, so the element that meets the contact needn't be the one that usually ends this face"], "caution": "Some of these results are doubtful; see the notes after them.", "electron_barrier_eV": 0.42, "hole_barrier_eV": 2.73, "hse06_band_gap_eV": 3.15, "interface_energy_J_per_m2": 0.78, "interface_energy_with_no_reservoir_J_per_m2": 1.39, "values_are": "means over the cells", "cells_without_a_result": 0, "barrier_standard_error_eV": 0.27, "barrier_standard_error_is": "from the 0.27 eV by which such a contact's cells usually scatter", "chemical_potentials_against_the_elements_eV": {"Ga": -0.65, "N": -0.65, "Zr": -0.48, "Bi": -0.48}, "cells": [{"contact_face": "(001)", "contact_strains_percent": [4.3, -6.5], "area_angstrom2": 61.6, "formula": "Bi33Ga55N60Zr36", "electron_barrier_eV": 0.42, "hole_barrier_eV": 2.73, "interface_energy_J_per_m2": 0.78, "rough_electron_barrier_at_the_opposite_face_eV": 1.06, "depth_of_the_deepest_atom_whose_bonding_differs_from_the_bulks_angstrom": 5.2, "k_mesh": [6, 2, 1], "largest_force_eV_per_angstrom": 0.114, "relaxation_settled": true, "thickest_mixed_layer_angstrom": 0.8, "contact_atoms": 69, "contact_atoms_over_3.6_angstrom_from_the_semiconductors": 55, "structure_from_the_learned_potential": {"lattice_angstrom": [[4.783, 2.761, 0.0], [-7.971, 8.284, 0.0], [4.879, -1.972, 49.993]], "species": ["Zr", "Zr", "Zr", "Bi", "Bi", "Bi", "Bi", "Bi", "Bi", "Zr", "Zr", "Zr", "N", "N", "N", "N", "Zr", "Zr", "Ga", "Ga", "N", "N", "N", "Ga", "N", "N", "N", "Ga", "N", "Ga", "Ga", "Ga", "Ga", "Ga", "Ga", "Ga", "Ga", "Ga", "Ga", "N", "N", "N", "N", "N", "N", "N", "Ga", "Ga", "Ga", "Ga", "Ga", "Ga", "Ga", "N", "N", "N", "N", "N", "N", "N", "Ga", "Ga", "Ga", "Ga", "Ga", "Ga", "Ga", "N", "N", "N", "N", "N", "N", "N", "Ga", "Ga", "Ga", "Ga", "Ga", "Ga", "Ga", "N", "N", "N", "N", "N", "N", "N", "Ga", "Ga", "Ga", "Ga", "Ga", "Ga", "Ga", "N", "N", "N", "N", "N", "N", "N", "Ga", "Ga", "Ga", "Ga", "Ga", "Ga", "Ga", "N", "N", "N", "N", "N", "N", "N", "Ga", "Ga", "Ga", "Zr", "Ga", "Ga", "Ga", "N", "N", "N", "N", "N", "N", "N", "Zr", "Zr", "Zr", "Bi", "Bi", "Bi", "Bi", "Bi", "Bi", "Zr", "Zr", "Zr", "Bi", "Bi", "Bi", "Zr", "Zr", "Zr", "Zr", "Zr", "Zr", "Bi", "Bi", "Bi", "Bi", "Bi", "Bi", "Zr", "Zr", "Zr", "Zr", "Zr", "Zr", "Bi", "Bi", "Bi", "Zr", "Zr", "Zr", "Bi", "Bi", "Bi", "Bi", "Bi", "Bi", "Zr", "Zr", "Zr", "Bi", "Bi", "Bi", "Zr", "Zr", "Zr"], "cartesian_positions_angstrom": [[-1.56, 2.636, -15.17], [-4.172, 5.305, -15.139], [1.084, -0.138, -15.208], [1.362, 2.964, -14.518], [-4.024, 8.517, -14.405], [-1.296, 5.686, -14.292], [-1.158, 8.954, -12.918], [1.704, 6.037, -12.569], [4.242, 3.649, -12.799], [-0.881, 5.112, -11.092], [1.555, 2.772, -11.519], [-3.895, 8.048, -11.378], [-5.469, 9.394, -10.829], [0.188, 3.598, -10.184], [-2.592, 6.428, -10.48], [-5.282, 6.823, -9.932], [-6.892, 7.93, -10.598], [-4.28, 5.172, -10.62], [-0.01, 3.6, -8.263], [-1.946, 6.663, -8.581], [-0.147, 6.394, -9.385], [-3.291, 11.095, -8.945], [-1.766, 8.337, -7.508], [3.19, 3.628, -8.002], [-1.66, 2.745, -7.602], [1.57, 2.725, -7.483], [-3.278, 5.518, -7.599], [1.308, 0.814, -7.66], [-4.885, 8.372, -7.388], [-4.927, 6.543, -8.03], [-3.327, 9.481, -7.715], [-3.63, 3.497, -7.866], [-4.802, 8.273, -5.408], [-3.171, 5.532, -5.573], [-1.613, 8.236, -5.514], [-1.595, 2.78, -5.534], [0.032, 5.514, -5.638], [-0.008, -0.006, -5.524], [1.587, 2.794, -5.46], [-6.387, 9.23, -4.848], [-4.792, 6.412, -4.908], [-3.189, 9.181, -4.854], [-3.177, 3.699, -4.897], [-1.572, 6.411, -4.923], [3.187, 3.701, -4.884], [-0.011, 3.694, -4.9], [-6.377, 9.204, -2.917], [-4.783, 6.443, -2.917], [-3.188, 9.204, -2.917], [-3.188, 3.682, -2.917], [-1.594, 6.443, -2.917], [3.188, 3.682, -2.917], [0.0, 3.682, -2.917], [-4.783, 8.284, -2.277], [-3.188, 5.522, -2.277], [-1.594, 8.284, -2.277], [-1.594, 2.761, -2.277], [0.0, 5.522, -2.277], [0.0, 0.0, -2.277], [1.594, 2.761, -2.277], [-4.783, 8.284, -0.32], [-3.188, 5.522, -0.32], [-1.594, 8.284, -0.32], [-1.594, 2.761, -0.32], [0.0, 5.522, -0.32], [0.0, 0.0, -0.32], [1.594, 2.761, -0.32], [-6.377, 9.204, 0.32], [-4.783, 6.443, 0.32], [-3.188, 9.204, 0.32], [-3.188, 3.682, 0.32], [-1.594, 6.443, 0.32], [3.188, 3.682, 0.32], [0.0, 3.682, 0.32], [-6.377, 9.204, 2.277], [-4.783, 6.443, 2.277], [-3.188, 9.204, 2.277], [-3.188, 3.682, 2.277], [-1.594, 6.443, 2.277], [3.188, 3.682, 2.277], [0.0, 3.682, 2.277], [-4.783, 8.284, 2.917], [-3.188, 5.522, 2.917], [-1.594, 8.284, 2.917], [-1.594, 2.761, 2.917], [0.0, 5.522, 2.917], [0.0, 0.0, 2.917], [1.594, 2.761, 2.917], [-4.782, 8.28, 4.849], [-3.189, 5.521, 4.853], [-1.588, 8.282, 4.86], [-1.598, 2.776, 4.856], [0.004, 5.518, 4.872], [0.002, 0.014, 4.865], [1.593, 2.764, 4.858], [-6.363, 9.21, 5.516], [-4.774, 6.443, 5.518], [-3.192, 9.208, 5.481], [-3.187, 3.689, 5.533], [-1.601, 6.435, 5.506], [3.178, 3.701, 5.512], [-0.001, 3.67, 5.53], [-3.195, 9.204, 7.397], [3.143, 3.736, 7.436], [-1.618, 6.416, 7.439], [-6.339, 9.204, 7.451], [-4.752, 6.433, 7.456], [-3.185, 3.706, 7.479], [-0.001, 3.667, 7.473], [-1.601, 8.279, 8.012], [-0.025, 0.023, 8.008], [-0.002, 5.525, 8.062], [-4.746, 8.271, 8.122], [1.61, 2.748, 8.134], [-1.603, 2.791, 8.202], [-3.192, 5.519, 8.214], [-1.62, 8.246, 9.897], [-0.015, 5.495, 9.963], [-4.691, 8.262, 10.076], [4.638, 2.888, 10.085], [1.556, 2.736, 10.097], [-1.61, 2.919, 10.188], [-3.189, 5.539, 10.215], [-6.312, 9.106, 10.655], [-1.546, 6.471, 10.691], [-3.098, 9.242, 10.702], [0.064, 3.734, 10.741], [-4.903, 6.392, 10.756], [-3.341, 3.681, 10.915], [2.954, 3.862, 10.908], [-6.355, 7.177, 12.382], [-0.41, 7.165, 12.447], [1.593, 4.634, 12.473], [-3.446, 7.215, 13.524], [-1.178, 4.21, 13.609], [1.552, 1.646, 13.647], [3.568, 3.754, 14.972], [0.85, 6.456, 15.144], [-1.64, 9.248, 15.258], [-4.606, 8.937, 15.922], [-2.037, 6.139, 15.991], [0.677, 3.44, 15.982], [1.292, 1.176, 17.996], [-1.401, 3.923, 18.037], [-4.051, 6.7, 18.079], [-2.164, 9.107, 18.071], [3.187, 3.588, 17.942], [0.492, 6.341, 18.034], [-4.647, 8.942, 20.118], [0.686, 3.41, 20.094], [-1.968, 6.174, 20.13], [-1.753, 9.285, 20.954], [3.569, 3.761, 20.875], [0.917, 6.524, 20.929], [1.602, 1.524, 22.479], [-1.03, 4.272, 22.479], [-3.703, 7.042, 22.486], [-3.485, 10.156, 23.297], [1.857, 4.62, 23.281], [-0.814, 7.375, 23.302], [2.006, 1.688, 25.375], [-0.64, 4.444, 25.378], [-3.314, 7.203, 25.38], [-6.207, 6.851, 25.379], [-0.886, 1.335, 25.379], [-3.532, 4.087, 25.376], [-3.491, 10.147, 27.453], [1.847, 4.618, 27.466], [-0.815, 7.366, 27.449], [1.598, 1.514, 28.268], [-1.039, 4.264, 28.272], [-3.701, 7.024, 28.271], [-1.756, 9.272, 29.79], [3.561, 3.752, 29.866], [0.913, 6.519, 29.832], [-4.648, 8.931, 30.628], [0.679, 3.411, 30.649], [-1.967, 6.162, 30.64], [1.269, 1.169, 32.718], [-1.362, 3.926, 32.757], [-4.048, 6.703, 32.701], [-2.168, 9.121, 32.668], [3.158, 3.589, 32.799], [0.516, 6.345, 32.735]]}, "structure_relaxed_in_r2scan": {"lattice_angstrom": [[4.783, 2.761, 0.0], [-7.971, 8.284, 0.0], [4.901, -1.691, 50.016]], "species": ["Zr", "Zr", "Zr", "Bi", "Bi", "Bi", "Bi", "Bi", "Bi", "Zr", "Zr", "Zr", "N", "N", "N", "N", "Zr", "Zr", "Ga", "Ga", "N", "N", "N", "Ga", "N", "N", "N", "Ga", "N", "Ga", "Ga", "Ga", "Ga", "Ga", "Ga", "Ga", "Ga", "Ga", "Ga", "N", "N", "N", "N", "N", "N", "N", "Ga", "Ga", "Ga", "Ga", "Ga", "Ga", "Ga", "N", "N", "N", "N", "N", "N", "N", "Ga", "Ga", "Ga", "Ga", "Ga", "Ga", "Ga", "N", "N", "N", "N", "N", "N", "N", "Ga", "Ga", "Ga", "Ga", "Ga", "Ga", "Ga", "N", "N", "N", "N", "N", "N", "N", "Ga", "Ga", "Ga", "Ga", "Ga", "Ga", "Ga", "N", "N", "N", "N", "N", "N", "N", "Ga", "Ga", "Ga", "Ga", "Ga", "Ga", "Ga", "N", "N", "N", "N", "N", "N", "N", "Ga", "Ga", "Ga", "Zr", "Ga", "Ga", "Ga", "N", "N", "N", "N", "N", "N", "N", "Zr", "Zr", "Zr", "Bi", "Bi", "Bi", "Bi", "Bi", "Bi", "Zr", "Zr", "Zr", "Bi", "Bi", "Bi", "Zr", "Zr", "Zr", "Zr", "Zr", "Zr", "Bi", "Bi", "Bi", "Bi", "Bi", "Bi", "Zr", "Zr", "Zr", "Zr", "Zr", "Zr", "Bi", "Bi", "Bi", "Zr", "Zr", "Zr", "Bi", "Bi", "Bi", "Bi", "Bi", "Bi", "Zr", "Zr", "Zr", "Bi", "Bi", "Bi", "Zr", "Zr", "Zr"], "cartesian_positions_angstrom": [[-1.548, 2.307, -15.19], [-4.16, 5.017, -15.163], [1.102, -0.46, -15.242], [1.299, 2.728, -14.595], [-4.058, 8.269, -14.382], [-1.314, 5.461, -14.329], [-1.18, 8.639, -12.915], [1.68, 5.762, -12.642], [4.223, 3.171, -12.835], [-0.931, 4.9, -11.174], [1.436, 2.438, -11.638], [-3.954, 7.868, -11.24], [-5.575, 9.165, -10.857], [0.087, 3.306, -10.322], [-2.567, 6.02, -10.446], [-5.196, 6.62, -9.911], [-6.934, 7.651, -10.502], [-4.282, 4.899, -10.606], [-0.07, 3.204, -8.473], [-1.92, 6.438, -8.562], [-0.108, 6.093, -9.337], [-3.323, 11.021, -8.917], [-1.818, 8.172, -7.512], [3.174, 3.47, -7.946], [-1.702, 2.633, -7.589], [1.51, 2.632, -7.498], [-3.3, 5.407, -7.536], [1.206, 0.642, -7.589], [-4.966, 8.233, -7.413], [-4.991, 6.365, -8.001], [-3.455, 8.858, -8.526], [-3.657, 3.418, -7.788], [-4.778, 8.281, -5.467], [-3.18, 5.514, -5.548], [-1.655, 8.238, -5.553], [-1.6, 2.767, -5.537], [0.037, 5.537, -5.61], [0.007, 0.021, -5.525], [1.559, 2.768, -5.471], [-6.35, 9.233, -4.811], [-4.805, 6.415, -4.901], [-3.193, 9.213, -4.864], [-3.157, 3.693, -4.849], [-1.586, 6.419, -4.891], [3.162, 3.694, -4.876], [-0.02, 3.694, -4.897], [-6.377, 9.204, -2.917], [-4.783, 6.443, -2.917], [-3.188, 9.204, -2.917], [-3.188, 3.682, -2.917], [-1.594, 6.443, -2.917], [3.188, 3.682, -2.917], [0.0, 3.682, -2.917], [-4.783, 8.284, -2.277], [-3.188, 5.522, -2.277], [-1.594, 8.284, -2.277], [-1.594, 2.761, -2.277], [0.0, 5.522, -2.277], [0.0, 0.0, -2.277], [1.594, 2.761, -2.277], [-4.783, 8.284, -0.32], [-3.188, 5.522, -0.32], [-1.594, 8.284, -0.32], [-1.594, 2.761, -0.32], [0.0, 5.522, -0.32], [0.0, 0.0, -0.32], [1.594, 2.761, -0.32], [-6.377, 9.204, 0.32], [-4.783, 6.443, 0.32], [-3.188, 9.204, 0.32], [-3.188, 3.682, 0.32], [-1.594, 6.443, 0.32], [3.188, 3.682, 0.32], [0.0, 3.682, 0.32], [-6.377, 9.204, 2.277], [-4.783, 6.443, 2.277], [-3.188, 9.204, 2.277], [-3.188, 3.682, 2.277], [-1.594, 6.443, 2.277], [3.188, 3.682, 2.277], [0.0, 3.682, 2.277], [-4.783, 8.284, 2.917], [-3.188, 5.522, 2.917], [-1.594, 8.284, 2.917], [-1.594, 2.761, 2.917], [0.0, 5.522, 2.917], [0.0, 0.0, 2.917], [1.594, 2.761, 2.917], [-4.785, 8.277, 4.859], [-3.192, 5.517, 4.86], [-1.592, 8.278, 4.868], [-1.599, 2.772, 4.864], [0.002, 5.516, 4.878], [-0.002, 0.01, 4.87], [1.59, 2.758, 4.869], [-6.369, 9.201, 5.514], [-4.777, 6.438, 5.512], [-3.193, 9.206, 5.478], [-3.188, 3.686, 5.525], [-1.603, 6.432, 5.502], [3.178, 3.696, 5.504], [-0.003, 3.672, 5.523], [-3.202, 9.201, 7.41], [3.146, 3.722, 7.446], [-1.618, 6.413, 7.448], [-6.35, 9.196, 7.47], [-4.759, 6.43, 7.465], [-3.187, 3.697, 7.484], [-0.005, 3.663, 7.483], [-1.606, 8.276, 8.011], [-0.029, 0.011, 8.028], [-0.004, 5.523, 8.058], [-4.75, 8.264, 8.116], [1.603, 2.746, 8.116], [-1.608, 2.782, 8.179], [-3.195, 5.515, 8.192], [-1.622, 8.232, 9.914], [-0.018, 5.481, 9.984], [-4.702, 8.242, 10.096], [4.639, 2.875, 10.13], [1.551, 2.74, 10.105], [-1.623, 2.902, 10.195], [-3.205, 5.521, 10.215], [-6.31, 9.125, 10.62], [-1.566, 6.45, 10.692], [-3.104, 9.213, 10.722], [0.045, 3.717, 10.717], [-4.902, 6.377, 10.752], [-3.336, 3.678, 10.896], [2.958, 3.855, 10.891], [-6.405, 7.078, 12.412], [-0.443, 7.109, 12.454], [1.6, 4.627, 12.544], [-3.445, 7.195, 13.559], [-1.122, 4.157, 13.626], [1.621, 1.622, 13.662], [3.614, 3.841, 15.018], [0.888, 6.531, 15.141], [-1.646, 9.285, 15.275], [-4.562, 8.915, 15.963], [-1.944, 6.117, 15.99], [0.754, 3.472, 15.985], [1.376, 1.256, 18.027], [-1.271, 3.997, 18.064], [-3.929, 6.765, 18.073], [-2.043, 9.18, 18.114], [3.268, 3.667, 18.002], [0.638, 6.385, 18.055], [-4.575, 8.967, 20.128], [0.756, 3.438, 20.132], [-1.9, 6.198, 20.146], [-1.706, 9.321, 20.986], [3.617, 3.792, 20.928], [0.96, 6.56, 20.959], [1.639, 1.505, 22.477], [-1.007, 4.258, 22.483], [-3.668, 7.023, 22.483], [-3.472, 10.143, 23.308], [1.854, 4.614, 23.296], [-0.804, 7.372, 23.309], [1.964, 1.635, 25.38], [-0.675, 4.389, 25.384], [-3.346, 7.157, 25.383], [-6.229, 6.796, 25.384], [-0.919, 1.278, 25.383], [-3.56, 4.032, 25.384], [-3.481, 10.143, 27.449], [1.851, 4.611, 27.474], [-0.802, 7.359, 27.454], [1.63, 1.503, 28.284], [-1.015, 4.256, 28.291], [-3.669, 7.014, 28.282], [-1.707, 9.311, 29.749], [3.61, 3.789, 29.837], [0.956, 6.549, 29.824], [-4.579, 8.967, 30.621], [0.743, 3.442, 30.648], [-1.904, 6.198, 30.635], [1.375, 1.241, 32.712], [-1.266, 3.992, 32.743], [-3.951, 6.771, 32.689], [-2.055, 9.164, 32.598], [3.266, 3.662, 32.761], [0.621, 6.417, 32.733]]}}], "notes_on_the_results": {"notes": ["in cell 1 one or more of the contact's atoms have at least four N neighbours, as in their nitride, which the mixed layer's thickness can miss; the barrier is that of this reacted interface", "in cell 1 the two interfaces together hold much more N than the semiconductor's formula gives, as the search could add and remove atoms; a real contact with less N to draw on could have another barrier", "the search could add or remove atoms at the chemical potentials given, as if from a reservoir, and the interface energy includes what that gained; had the two crystals been their only source, with pure elements left over, the same cells would give 1.39 J/m², or less if those elements reacted in turn"]}, "run_times": ["structure search with the learned potential PET-MAD (184 atoms): 957 s on 16 vCPUs (AMD EPYC).", "r²SCAN relaxation in our DFT code (184 atoms): 2,347 s on 16 vCPUs (Intel Xeon).", "r²SCAN single point in our DFT code (184 atoms): 543 s on 60 vCPUs (Intel Xeon)."]}